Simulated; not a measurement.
{"formula": "Ba2Rh3PtSn4", "space_group": "P-4m2", "property": "plasma frequency and Fermi velocity", "method": {"name": "r²SCAN", "program": "The DFT code and BoltzTraP2 26.3.1", "known_error": "In our tests on 28 metals, its plasma frequencies missed the measured ones by 13% in the median and were mostly too high, most of all in the magnets Fe and FeSn, at 1.7 and 2.6 times the measured."}, "notes": ["BoltzTraP2 interpolated the bands from 594 irreducible k-points. The sums over the Fermi surface are at 300 K, without spin–orbit coupling. The plasma frequency is Drude's, unscreened. All electrons are taken to have one mean free path λ, which isn't calculated. Correlations that make electrons heavier are left out."], "values": {"plasma_frequency_eV": 3.81, "rms_fermi_velocity_1e5_m_per_s": 4.34, "resistivity_times_mean_free_path_1e-16_ohm_m2": 15.7, "lowest_plasma_frequency_eV": 1.85, "highest_plasma_frequency_eV": 4.48, "resistivity_times_mean_free_path_along_best_axis_1e-16_ohm_m2": 11.4, "resistivity_times_mean_free_path_along_worst_axis_1e-16_ohm_m2": 63.4}, "structure": {"cell": {"a": 4.712, "c": 10.648}, "sites": [["Ba", "2g", 0, 0.5, 0.2438], ["Rh", "1a", 0, 0, 0], ["Rh", "2g", 0, 0.5, 0.6248], ["Pt", "1b", 0.5, 0.5, 0], ["Sn", "1c", 0.5, 0.5, 0.5], ["Sn", "1d", 0, 0, 0.5], ["Sn", "2g", 0, 0.5, 0.879]], "relaxed_in": "r²SCAN", "starting_structure": "a calculated one from the Alexandria database"}, "ground_state": {"method": "r²SCAN", "program": "dft", "energy_above_hull_meV_per_atom": 48, "magnetic_order": "none"}, "notes_on_the_results": {"notes": ["The plasma frequency is 4.48 eV in the ab plane and 1.85 along c, with a root mean square of 3.81. On their own k-mesh, these sums have 0.70 states per eV and atom at the Fermi level.", "The resistivity times λ is 11.4 × 10⁻¹⁶ Ω m² in the ab plane and 63.4 along c, with a harmonic mean of 15.7."]}, "run_times": {"this_property": ["r²SCAN single point with band energies (10 atoms, 196 k-points, bands at 40 k-points): 33 s on 4 vCPUs (AMD EPYC).", "r²SCAN single point with band energies, 6 runs (10 atoms, 196 k-points): from 18 s (bands at 105 k-points) to 43 s (bands at 320 k-points) on 16 vCPUs (AMD EPYC), summing to 3.1 min.", "BoltzTraP2, band interpolation and Boltzmann transport, 4 runs (10 atoms, 9 bands): from 3 s (40 irreducible k-points) to 5 s (594 irreducible k-points) on 4 vCPUs (Intel Xeon), summing to 17 s.", "Together these used 53 vCPU-minutes."]}}